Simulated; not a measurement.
{"formula": "YNiPd2Ga4", "space_group": "R-3m", "property": "orbital make-up of the electronic states", "method": {"name": "r²SCAN, with Löwdin's projections of the states", "program": "our DFT code", "known_error": "In our tests on 61 crystals, our DFT code and VASP agreed within 0.05 eV on a centre and 1 point on a share nine times in ten, but another choice of orbitals often changes a share by 10 to 60% of itself, and typically moves a centre by 0.1 eV, or by 0.3 for an early metal's d and 0.7 for a metal's p."}, "notes": ["Our DFT code projects the states on free atoms' orbitals, made orthogonal by Löwdin's method, and our own script averages over energy, so counts and shares are approximate.", "A shell's centre is the mean energy of the middle 80% of its filled states, over all its element's atoms, and its marks are the means around their 10% and 90% points. Its count includes its share of the bonds, so a formally empty shell has one too.", "Energies are from the Fermi level, and states are counted down to −12 eV, or −17 for Y 4d, Ga 4s and Ga 4p. A shell may have gaps between its marks, so its centre is a mean and needn't be a level. Weight in a distant band can pull a mark far out, and the centre too.", "Densities of states are of both spins, and are converged to about 5%, except beside narrow peaks and in dips. Those at the Fermi level are averaged over about 0.1 eV, so beside a steep edge they take in its tail.", "The rest of the states lies in shells that aren't named, such as most elements' outer s, or in no orbital, as between the atoms. Most metals' empty p shells aren't projected on, so their neighbours' counts and shares take in part of that weight.", "The d shell of Y is wide enough to take in part of the neighbours' states, so its weight in the filled states and at the Fermi level can be too high."], "structure": {"cell": {"a": 4.193, "c": 25.771}, "sites": [["Y", "3a", 0, 0, 0], ["Ni", "3b", 0, 0, 0.5], ["Pd", "6c", 0, 0, 0.239], ["Ga", "6c", 0, 0, 0.1359], ["Ga", "6c", 0, 0, 0.4022]], "relaxed_in": "r²SCAN", "starting_structure": "a calculated one from the Alexandria database"}, "values": {"filled_shells": {"Y 4d": {"electrons_per_atom": 2.1, "centre_eV": -2.21, "lower_mark_eV": -6.5, "upper_mark_eV": -0.4}, "Ni 3d": {"electrons_per_atom": 8.9, "centre_eV": -2.01, "lower_mark_eV": -3.6, "upper_mark_eV": -0.9}, "Pd 4d": {"electrons_per_atom": 9.2, "centre_eV": -3.82, "lower_mark_eV": -5.6, "upper_mark_eV": -2.0}, "Ga 4s": {"electrons_per_atom": 1.1, "centre_eV": -7.05, "lower_mark_eV": -9.9, "upper_mark_eV": -2.2}, "Ga 4p": {"electrons_per_atom": 2.2, "centre_eV": -3.73, "lower_mark_eV": -8.2, "upper_mark_eV": -0.7}}, "states_at_the_fermi_level_per_eV_per_atom": 0.39, "mean_states_per_eV_per_atom_in_ranges_from_the_fermi_level": {"−1.5 to 0 eV": 0.47, "−0.3 to 0 eV": 0.4, "0 to 0.3 eV": 0.39, "0 to 1.5 eV": 0.33}, "shares_at_the_fermi_level_percent": {"Ga 4p": 37, "Y 4d": 22, "Ni 3d": 19, "Pd 4d": 13, "Ga 4s": 5, "the rest": 5}, "states_at_the_fermi_level_per_eV_per_atom_of_its_element": {"Y 4d": 0.69, "Ni 3d": 0.6, "Pd 4d": 0.2, "Ga 4s": 0.036, "Ga 4p": 0.29}}, "ground_state": {"method": "r²SCAN", "program": "our DFT code", "energy_above_hull_meV_per_atom": 90, "magnetic_order": "none"}, "notes_on_the_results": {"notes": ["Within 1.5 eV of the Fermi level the density of states, per eV and atom and averaged over about 0.1 eV, is highest (0.61) at the lower end of that range. Within 1.5 eV of the Fermi level it is lowest (0.23) at +1.35 eV."]}, "run_times": {"this_property": ["Our DFT code, r²SCAN single point with density of states (8 atoms, 10×10×10 k-mesh, 18×18×18 k-mesh for the density of states): 49 s on 16 vCPUs (Intel Xeon)."]}}